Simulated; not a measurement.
{"formula": "LiCeEuSe3", "space_group": "Cmcm", "property": "refractive index and optical absorption", "method": {"name": "r²SCAN+rVV10 by independent particles, moved to HSE06's gap, without excitons, local fields, phonons or spin–orbit coupling", "program": "dft", "known_error": "We have no test on magnets, and in our tests on 54 other crystals with direct gaps over 1.2 eV, it missed the refractive index measured below the gap by 3% on average."}, "notes": ["Spin–orbit coupling, which is left out, splits a partly filled f shell, and may change the gap and this spectrum markedly.", "The onsets share the error of HSE06's gap. In our tests on three rock-salt chalcogenides of divalent europium, HSE06's gap was 1 to 1.5 eV narrower than the measured one, and we have no test on its other compounds.", "Coordinates of k are in the reciprocal axes of the conventional cell.", "The remaining notes are on the crystal's structure and ground state.", "r²SCAN leaves the 4f electron of trivalent Ce at the Fermi level, which can make an insulator a metal. A partly filled 4f shell has several states in r²SCAN, and a calculation can end in one that is up to 0.1 eV per atom above the lowest. r²SCAN can make the volume of a compound of divalent Eu 5% too small.", "r²SCAN puts europium's filled 4f states too high, so the real gap may be much wider than r²SCAN's.", "r²SCAN+rVV10 can choose the wrong magnetic order, or give one to a crystal that really has none."], "caution": "Some of these results are doubtful; see the notes after them.", "values": {"refractive_index_at_long_wavelengths": 2.57, "electronic_permittivity": 6.59, "refractive_index_at_589_nm": 2.23, "refractive_index_at_589_nm_by_polarisation": {"along a": 2.19, "along b": 2.25, "along c": 2.26}, "birefringence_at_long_wavelengths": 0.151, "birefringence_at_589_nm": 0.069, "abbe_number": null, "onset_of_direct_absorption_at_1_per_μm_eV": 1.46, "onset_above_band_gap_eV": 0.01, "onset_of_direct_absorption_at_10_per_μm_eV": 1.51, "direct_absorption_at_589_nm_per_μm": 17, "efficiency_of_an_ideal_solar_cell_0.5_μm_thick_by_direct_absorption_percent": 32.1}, "structure": {"cell": {"a": 4.2, "b": 13.302, "c": 11.082}, "sites": [["Li", "4c", 0, 0.4778, 0.25], ["Ce", "4a", 0, 0, 0], ["Eu", "4c", 0, 0.7536, 0.25], ["Se", "4c", 0, 0.0848, 0.25], ["Se", "8f", 0, 0.3574, 0.0771]], "relaxed_in": "r²SCAN+rVV10", "starting_structure": "a calculated one from the Open Quantum Materials Database"}, "ground_state": {"method": "r²SCAN+rVV10", "program": "dft", "energy_above_hull_meV_per_atom": 60, "magnetic_order": "ferromagnetic", "kind_of_order_is_decided_in_this_method": false}, "notes_on_the_results": {"notes": ["Every transition is moved up by 1.30 eV, which makes the least direct gap 1.46 eV, as in HSE06. That is also its band gap, to within 0.02 eV.", "The transition across r²SCAN+rVV10's least direct gap, at the zone-boundary point k = (0, 1, 0), is weak: its Kane energy 2|p|²/m is 0.09 eV, as a mean over polarisations (0.09 along a, 0.11 along b and 0.05 along c). That is summed over the 11 transitions within about 0.03 eV of the lowest. The first transition at that point whose mean Kane energy is 1 eV or more lies 2.65 eV higher. But absorption is strong just above that gap, so the transition across the least direct gap doesn't describe the edge.", "Up to 8 eV, the mean ε₂, smoothed by 0.1 eV, has 5 peaks, of which the lowest in energy and the most prominent are 3.4 at 1.6 eV, 3.4 at 2.0 eV, 8.2 at 5.7 eV and 8.5 at 7.4 eV.", "Light of 589 nm lies above the direct gap, so the index there is the real part of a complex one, which we haven't tested and which can change fast with the wavelength. The mean index doesn't rise from 656 nm to 486, where it is 2.62 and 2.38, so it has no Abbe number.", "Sunlight (AM1.5G) offers 30.9 mA/cm² above the band gap of 1.45 eV, of which a film 500 nm thick on a mirror, with no reflection at its front, absorbs 30.3. With only the radiative loss of a perfect absorber with that gap, a film's efficiency would be 32.1%. That is as uncertain as the absorption near the edge.", "The shift exceeds the gap that it corrects, so the strength of the absorption near the edge is uncertain. Where that absorption is strong, the index is uncertain too, even at long wavelengths. In a magnet one shift for all transitions is crude, and those within an ion's own shell, which colour many such crystals, are missing. r²SCAN+rVV10 misplaces the f levels of Ce and Eu, so the transitions from or to them are unreliable.", "The remaining notes are on the crystal's structure and ground state.", "The magnetic order is undecided, since the states that were compared may fill their orbitals differently."]}, "run_times": {"this_property": ["HSE06 single point with band energies (12 atoms, 24 k-points, bands at 7 k-points, spin-polarised): 8.7 min on 16 vCPUs (Intel Xeon).", "r²SCAN+rVV10 single point with independent-particle optics, with its SCF unconverged (12 atoms, 288 k-points, 105 empty bands, spin-polarised): 7.6 min on 16 vCPUs (Intel Xeon).", "r²SCAN+rVV10 single point with independent-particle optics, 2 runs (12 atoms, 288 k-points, spin-polarised): 4.2 min (1 k-point for the optics, 64 empty bands) and 25 min (105 empty bands, k·p interpolation between the k-points) on 16 vCPUs (Intel Xeon).", "Together these used 12 vCPU-hours."]}}